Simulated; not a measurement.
{"formula": "ThPt2Ge2", "space_group": "P4/nmm", "property": "Raman spectrum", "method": {"name": "harmonic modes at Γ, from force constants by perturbation theory in r²SCAN", "program": "The DFT code, with our own scripts for the modes and their symmetries", "known_error": "In our tests on 8 metals, half of 23 measured Raman lines were met within 2.1%, but three were 13 to 15% off."}, "notes": ["Only a few kinds of bond are examined in naming a mode's motion, so it may also stretch others.", "The lines' areas aren't calculated.", "The k-points can move a metal's low modes far: in our tests a denser mesh raised one by half in one metal, and made a large imaginary one real in another.", "The vibrations are calculated without spin–orbit coupling, which can shift them with such heavy atoms."], "caution": "Some of these results are doubtful; see the notes after them.", "structure": {"origin_choice": 2, "cell": {"a": 4.38, "c": 9.932}, "sites": [["Th", "2c", 0.25, 0.25, 0.2457], ["Pt", "2a", 0.75, 0.25, 0], ["Pt", "2c", 0.25, 0.25, 0.6213], ["Ge", "2b", 0.75, 0.25, 0.5], ["Ge", "2c", 0.25, 0.25, 0.8684]], "relaxed_in": "r²SCAN", "starting_structure": "a calculated one from the Materials Project"}, "values": {"lines_allowed_by_symmetry": 10, "strongest_line_cm-1": null, "strongest_line_percent_of_area": null, "strongest_line_efficiency_1e-9_per_cm_per_sr": null, "total_efficiency_1e-9_per_cm_per_sr": null, "lines": [{"frequency_cm-1": 12, "symmetry": "Eg", "kinetic_energy_and_motion": "Pt 76%, Ge 20%"}, {"frequency_cm-1": 63, "symmetry": "B1g", "kinetic_energy_and_motion": "Pt 100%"}, {"frequency_cm-1": 76, "symmetry": "Eg", "kinetic_energy_and_motion": "Th 92%"}, {"frequency_cm-1": 81, "symmetry": "Eg", "kinetic_energy_and_motion": "Pt 81%, Ge 19%"}, {"frequency_cm-1": 89, "symmetry": "A1g", "kinetic_energy_and_motion": "Th 100%"}, {"frequency_cm-1": 116, "symmetry": "A1g", "kinetic_energy_and_motion": "Pt 91%"}, {"frequency_cm-1": 175, "symmetry": "B1g", "kinetic_energy_and_motion": "Ge 100%"}, {"frequency_cm-1": 195, "symmetry": "Eg", "kinetic_energy_and_motion": "Ge 80%, Pt 18%; stretches Pt–Ge"}, {"frequency_cm-1": 239, "symmetry": "Eg", "kinetic_energy_and_motion": "Ge 81%, Pt 18%; stretches Pt–Ge"}, {"frequency_cm-1": 248, "symmetry": "A1g", "kinetic_energy_and_motion": "Ge 90%; stretches Pt–Ge"}], "optical_modes_by_where_symmetry_allows_them": {"Raman": "3A1g + 2B1g + 5Eg", "infrared": "4A2u + 4Eu"}}, "ground_state": {"method": "r²SCAN", "program": "dft", "energy_above_hull_meV_per_atom": 0, "magnetic_order": "none"}, "notes_on_the_results": {"notes": ["In frozen waves, with the same functional and other k-points, the mode nearest to the one at 12 cm⁻¹ lies at 7i, so that frequency is doubtful.", "In r²SCAN the crystal has no gap, so any laser would be in resonance.", "The lowest frequency is too near zero to tell whether the crystal would distort, since for such a vibration a real one under 20 cm⁻¹ can't be told from an imaginary one.", "Its harmonic spectrum, by frozen waves, has a mode of 50i cm⁻¹ at X, so the crystal may distort at 0 K, and all of this is for the undistorted structure."]}, "run_times": {"this_property": ["r²SCAN DFPT Γ-point phonons with their ground state (10 atoms, 486 k-points): 13 min on 16 vCPUs (Intel Xeon)."]}}